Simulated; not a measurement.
{"formula": "LuCuB5O10", "space_group": "Ibam", "property": "relaxed structure and formation energy", "method": {"name": "r²SCAN", "program": "dft", "known_error": "On oxides and halides in our tests, it missed measured formation enthalpies by 0.07 eV per atom and volumes by 1% on average. Its competing phases and elements may have used any of our builds. Put on one zero, their energies agreed within 0.13 meV per atom in nine of ten, but about one magnetic run in fifty ended in another state."}, "notes": ["A learned potential took the relaxation's first steps, and DFT finished it. No distortion of lower symmetry was looked for, except any that an order of spins or orbitals brings, so the crystal may be unstable against one.", "The hull is built from a list of measured and predicted phases of these elements, in the same method. Most of those were relaxed by a learned potential and then loosely by DFT, which in a few left the potential's cell as it was.", "In our tests the cohesive energies of 22 transition metals missed by 0.4 eV per atom on average, and a compound carries its elements' errors in proportion.", "A label such as B1 counts that element's sites, in the structure's order.", "Our list of phases has no other structure of this formula, so none was compared.", "r²SCAN can choose the wrong magnetic order, or give one to a crystal that really has none."], "caution": "Some of these results are doubtful; see the notes after them.", "structure": {"cell": {"a": 6.175, "b": 8.477, "c": 12.595}, "sites": [["Lu", "4a", 0, 0, 0.25], ["Cu", "4c", 0, 0, 0], ["B", "4b", 0.5, 0, 0.25], ["B", "16k", 0.1175, 0.3078, 0.0993], ["O", "8j", 0.1486, 0.3747, 0], ["O", "16k", 0.064, 0.1553, 0.112], ["O", "16k", 0.151, 0.4052, 0.1863]], "relaxed_in": "r²SCAN", "before_relaxation": {"source": "a measured one from the Crystallography Open Database", "space_group": "Iba2", "cell": {"a": 6.184, "b": 8.458, "c": 12.609}, "sites": [["Lu", "4a", 0, 0, 0], ["Cu", "4a", 0, 0, 0.2453], ["B", "4b", 0, 0.5, 0.0045], ["B", "8c", 0.1075, 0.3074, 0.1541], ["B", "8c", 0.1285, 0.3086, 0.3505], ["O", "8c", 0.0602, 0.1552, 0.3636], ["O", "8c", 0.068, 0.1551, 0.1406], ["O", "8c", 0.1493, 0.3746, 0.2538], ["O", "8c", 0.1491, 0.4054, 0.0644], ["O", "8c", 0.1536, 0.404, 0.4372]]}}, "values": {"formation_energy_eV_per_atom": -2.584, "energy_above_hull_meV_per_atom": 21, "cohesive_energy_eV_per_atom": 6.56, "band_gap_eV": 1.76, "gap_is_direct": false, "least_direct_gap_eV": 1.81, "density_g_per_cm3": 4.56, "volume_Å3_per_atom": 9.69, "magnetic_order": "ferromagnetic", "kind_of_order_is_decided_in_this_method": false, "net_moment_μB_per_formula_unit": 1.0, "dimensions_of_bonding": 3, "is_polar": false, "nearest_neighbours_Å": {"B–O": 1.34, "Cu–O": 1.97, "Lu–O": 2.22}, "neighbours": {"Lu": "8 O (4 at 2.22 and 4 at 2.44 Å)", "Cu": "6 O (4 at 1.97 and 2 at 2.42 Å) [CuO₆ octahedron, uneven bonds, angles 83 to 97°]", "B1": "4 O at 1.47 Å", "B2": "3 O (1 at 1.34 and 2 at 1.39 Å)", "O1": "2 B at 1.39 Å (129° apart) and 1 Cu at 2.42 Å", "O2": "1 B at 1.34 Å, 1 Cu at 1.97 Å (B–O–Cu 127°) and 1 Lu at 2.22 Å", "O3": "2 B at 1.39 and 1.47 Å (131° apart) and 1 Lu at 2.44 Å"}, "shortest_distances_of_other_pairs_Å": {"Lu–Cu": 3.15}, "lowest_mixture_of_other_formulas": [{"formula": "LuB3O6", "space_group": "Pnma", "share_of_atoms": 0.588, "formation_energy_eV_per_atom": -2.964, "structure_is_from": "the Materials Project"}, {"formula": "CuB2O4", "space_group": "I-42d", "share_of_atoms": 0.412, "formation_energy_eV_per_atom": -2.092, "structure_is_from": "the Materials Project"}], "energy_above_that_mixture_meV_per_atom": 21}, "measured": ["Measured at an unlisted temperature, in space group Iba2: a = 6.184 Å, b = 8.458 Å and c = 12.609 Å (Zeitschrift für Naturforschung B 50, 762, 1995; COD 7209483). The relaxed volume is the same. The relaxed crystal is more symmetric than the measured one: its cell's shape differs by strains of up to 0.2%, and its atoms are displaced by up to 0.08 Å.", "Measured on LuCuB5O10 (Iba2): volume 9.70 Å³/atom (diffraction)."], "notes_on_the_results": {"notes": ["The lowest orders that were compared lie within 1 meV per magnetic atom of each other, so in this method the crystal would order only below about 10 K, if at all, unless other pairs of spins couple more strongly.", "The crystal's relaxation began in space group Iba2 with 34 atoms in the primitive cell, and ended within 0.03 Å of the higher symmetry of space group Ibam.", "Through its 8 O, Lu shares edges with 2 Cu and 2 B, and corners with 8 B. Through its 6 O, Cu shares edges with 2 Lu, and corners with 8 B. Through its 4 O, B1 shares edges with 2 Lu, and corners with 4 B (B–O–B 131°). Through its 3 O, B2 shares corners with 2 Lu, 2 Cu and 2 B (B–O–B 129 to 131°).", "The formation energy is relative to hcp Lu (ferromagnetic in r²SCAN, unlike the real metal; the moments lower that metal by about 25 meV per Lu atom), fcc Cu, α-rhombohedral B and O₂ molecules.", "The relaxed crystal is itself among the listed phases, one from the Materials Project, and the Materials Project or the COD lists a sample in its space group.", "The magnetic order is undecided, since the lowest states are too close to rank with confidence.", "The gap depends on the order: in r²SCAN and on the same k-points, another state, with opposed spins and no net moment, has a gap that is 0.12 eV wider.", "The band gap is indirect, from Γ to a point near k = (0, 0.54, 0). Both edges of the gap belong to the minority spin. The least direct gap within one spin lies at Γ. Here k is in the reciprocal axes of the conventional cell.", "Without a U, the gap in r²SCAN of a compound with moments on an open d shell can be several times too narrow."]}, "run_times": {"relaxation_and_ground_state": ["The learned potential PET-MAD, first guess at the structure, which DFT may not use (34 atoms): 14 s on 4 vCPUs (AMD EPYC).", "r²SCAN single point, 4 runs (34 atoms): from 9 s (32 k-points, light settings) to 41 s (32 k-points, spin-polarised) on 4 vCPUs (AMD EPYC), summing to 89 s.", "r²SCAN single point, 10 runs (spin-polarised): from 9 s (34 atoms, 48 k-points, light settings) to 51 s (68 atoms, 63 k-points) on 16 vCPUs (AMD EPYC), summing to 3.4 min.", "r²SCAN relaxation, 4 runs (spin-polarised): from 31 s (34 atoms, 32 k-points, 8 steps) to 97 s (68 atoms, 18 k-points, 8 steps) on 16 vCPUs (AMD EPYC), summing to 3.8 min.", "r²SCAN single point with band energies, 3 runs (34 atoms, 135 k-points, spin-polarised): from 22 s (bands at 10 k-points) to 33 s (bands at 56 k-points) on 16 vCPUs (AMD EPYC), summing to 78 s.", "Together these used 2.4 vCPU-hours."]}}